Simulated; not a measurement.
{"formula": "AuIrS4", "space_group": "P2/m", "property": "spin–orbit splittings at the band edges", "method": {"name": "r²SCAN with spin–orbit coupling", "program": "dft", "known_error": "In our tests on 11 semiconductors with no atom heavier than tellurium, r²SCAN's split-off energies were typically 5% under the measured ones (in Carrier and Wei, arXiv:cond-mat/0403409), while its gaps are usually too narrow, and its spin splittings have had only one test against measurement (Sakano et al., arXiv:1205.3005)."}, "notes": ["The bands, and so the gap, were made self-consistent with spin–orbit coupling, with no atom moved.", "The crystal has an inversion, which with time reversal keeps every level twofold, so no band's spins are split.", "Coordinates of k are in the reciprocal axes of the conventional cell."], "structure": {"cell": {"a": 4.545, "b": 3.564, "c": 7.016, "beta": 91.59}, "sites": [["Au", "1a", 0, 0, 0], ["Ir", "1f", 0, 0.5, 0.5], ["S", "2m", 0.3108, 0, 0.4078], ["S", "2n", 0.1973, 0.5, 0.8167]], "relaxed_in": "r²SCAN", "starting_structure": "a guess, made by putting other elements into another crystal's structure, and relaxing or resizing it with learned potentials"}, "values": {"r²SCAN_gap_without_the_coupling_eV": 0.62, "r²SCAN_gap_with_the_coupling_eV": 0.65, "valence_top_at": "zone-boundary point k = (0.5, 0, −0.5)", "conduction_bottom_at": "near k = (0.33, 0.24, −0.32)", "valence_spin_splitting_meV": 0, "valence_spin_splitting_coefficient_α_eV_Å": 0, "conduction_spin_splitting_meV": 0, "conduction_spin_splitting_coefficient_α_eV_Å": 0}, "ground_state": {"method": "r²SCAN", "program": "dft", "energy_above_hull_meV_per_atom": 0, "magnetic_order": "none"}, "notes_on_the_results": {"notes": ["Without the coupling, neither edge is a threefold level that lies clear of the other bands, so no split-off energy is given.", "The remaining notes are on the crystal's structure and ground state.", "At its size, the gap in r²SCAN is typically 20 to 40% too narrow, by our tests, and can be under half the real one."]}, "run_times": {"this_property": ["r²SCAN+SOC single point with band energies (6 atoms, 120 k-points, with a search for the band edges over many further k-points): 10 s on 16 vCPUs (Intel Xeon)."]}}